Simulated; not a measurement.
{"formula": "CaLaTi2O6", "space_group": "P2", "property": "band gap", "method": {"name": "HSE06, without phonons or spin–orbit coupling", "program": "dft", "known_error": "In our tests on seven magnetic oxides of Ti or V, HSE06's gap was 0.9 to 2.2 eV wider than the measured one."}, "notes": ["Whether the gap is direct is judged in the zone of the magnetic cell, which is twice as large as the crystal's primitive cell and folds its bands.", "HSE06 can hold up moments and open a false gap in a compound that is really a metal, as many with one d electron or a mixed valence are.", "The remaining notes are on the crystal's structure and ground state.", "The crystal lies 12 meV per atom above another structure of this formula, one built by analogy with a form of CaPrTi₂O₆, in space group Pc.", "r²SCAN+U can choose the wrong magnetic order, or give one to a crystal that really has none.", "A U can give moments to a compound with one d electron that really has none, as it does the metal SrVO₃, and VO₂, whose ions really pair.", "With a U, an order of the d orbitals can distort a crystal far more than it really does."], "caution": "The crystal's structure or ground state is in some doubt; see the notes after the results.", "structure": {"cell": {"a": 5.548, "b": 5.569, "c": 7.709, "beta": 90.77}, "sites": [["Ca", "1a", 0, 0, 0], ["Ca", "1d", 0.5, 0.5004, 0.5], ["La", "1b", 0, 0.0257, 0.5], ["La", "1c", 0.5, 0.5269, 0], ["Ti", "2e", 0.0001, 0.5159, 0.2491], ["Ti", "2e", 0.4986, 0.0153, 0.7491], ["O", "1a", 0, 0.4252, 0], ["O", "1b", 0, 0.5978, 0.5], ["O", "1c", 0.5, 0.0983, 0], ["O", "1d", 0.5, 0.9262, 0.5], ["O", "2e", 0.2339, 0.771, 0.7979], ["O", "2e", 0.2414, 0.2682, 0.2985], ["O", "2e", 0.2498, 0.7556, 0.2043], ["O", "2e", 0.2555, 0.284, 0.7046]], "relaxed_in": "r²SCAN+U (U = 1.4 eV on Ti)", "starting_structure": "a calculated one, made by putting other elements into a structure from the Materials Project or the Crystallography Open Database and relaxing it with the learned potential PET-OMat"}, "values": {"band_gap_eV": 0.91, "gap_type": "indirect", "least_direct_gap_eV": 1.12, "sizes_of_the_largest_moments_within_atomic_spheres_μB": {"Ti": 0.62}}, "ground_state": {"method": "r²SCAN+U", "program": "dft", "energy_above_hull_meV_per_atom": 12, "band_gap_eV": 0.29, "magnetic_order": "antiferromagnetic", "kind_of_order_is_decided_in_this_method": false}, "notes_on_the_results": {"notes": ["The remaining notes are on the crystal's structure and ground state.", "The crystal's structure is within 0.1 Å of space group C2.", "The crystal's relaxation began in space group R32 with 10 atoms in the primitive cell, and didn't keep that symmetry.", "The magnetic order is undecided, since the states that were compared may fill their orbitals differently.", "Against the structure on which the magnetic orders were first compared, the lowest one's relaxation strains the crystal by up to 1.5% and shifts atoms by up to 0.26 Å."]}, "run_times": {"this_property": ["HSE06 single point with band energies, 3 runs (40 atoms, 18 k-points, spin-polarised): from 93 s (bands at 7 k-points) to 1.9 min (bands at 5 k-points) on 32 vCPUs (AMD EPYC), summing to 5.2 min.", "PBEsol+U single point, 2 runs (40 atoms, 9 k-points, spin-polarised): 30 to 35 s each on 4 vCPUs (AMD EPYC).", "PBEsol+U search for the lowest filling of the orbitals (40 atoms, 9 k-points, spin-polarised, light settings): 6.2 min on 4 vCPUs (AMD EPYC).", "Together these used 3.2 vCPU-hours."]}}